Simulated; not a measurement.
{"step": "SiH2Br* → SiH2* + Br*", "face": "TiSi(210)", "about": "Part of a network of reactions for the thermal atomic layer deposition of TiSi on itself. The slab was cut from the crystal at rev-vdW-DF2's lattice (a = 6.520, b = 3.632, c = 4.994 Å), and is 8.2 Å thick, with its lowest 56% of atoms held and Si outermost. In rev-vdW-DF2 it had the lowest surface energy of 38 endings of 9 low-index faces that aren't polar, each in its smallest cell, at chemical potentials midway between those of the film's equilibria with its two neighbouring solids. In rev-vdW-DF2's tests of this slab with Cl, CO and an adatom, a finer k-mesh than the energies' moved an energy of adsorption by up to 0.005 eV (0.3%), a wider cell (where the site was the same) by 0.006 eV (0.4%), and more held layers by 0.03 eV (1.6%), where the percentages are of those energies' mean size.", "method": "Plane-wave PAW DFT in our DFT code. rev-vdW-DF2 made the structures and vibrations, from starts that learned potentials proposed, and r²SCAN+rVV10, optB88-vdW and RPBE are single points on those structures. optB88-vdW is close kin to rev-vdW-DF2, so their agreement shows little, and RPBE has no dispersion, so it binds large fragments too weakly. A star marks what is adsorbed. Each fragment is alone in its cell on a clean face, where a film that grows is crowded and rough. Energies are electronic, with no zero-point energy unless they say so. The slab is Ti32Si32, with its lowest 36 atoms held, in a cell of 0.97 nm² by 25 Å, with a dipole correction. Its k-mesh is 2×2 shifted for structures and 3×3 shifted for energies, which are extrapolated from a Gaussian smearing of 0.2 eV. Each energy had a search for lower electronic states. rev-vdW-DF2's also tested for a magnet, and the other methods have spin only where it found one. Wavenumbers are with the slab held still, so by the reduced mass the stretch of a bond to one of its atoms is too low, by up to about half where that atom is much the lighter. Reactants and products are each at their lowest found, and apart, from runs that aren't among those timed here. Atoms count as bonded within 1.22 times the sum of their covalent radii plus 0.1 Å, and hollows of different stacking aren't told apart.", "search": "The learned potential PET-MAD began 18 scans and 40 guesses with the bonds half made, and refined the lowest, which it also tried at 24 other places. Another learned potential climbed from 32 copies of the lowest tops. DFT tried 3 of the lowest paths, and a lower one may exist. Moves between sites and conformers are taken to be faster than the step. One calculator jumped between all these structures, which is the likely cause of any warning on its trajectory's energy.", "known_errors": ["Against 15 barriers of small molecules on Ru, Rh, Ir and NiAl, derived from measurements (three are those of functionals that match molecular beams, one of them RPBE), the mean absolute error was 0.41 eV (46% of the mean size) in rev-vdW-DF2, 0.50 (55%) in r²SCAN+rVV10, 0.35 (39%) in optB88-vdW and 0.16 (18%) in RPBE. On average rev-vdW-DF2 put the 7 from the gas 0.56 eV (77%) too low, the 5 splittings on the surface 0.29 eV (31%) too low and the 3 recombinations 0.28 eV (22%) too high. In rev-vdW-DF2, 29 differences between them of over 0.2 eV (0.87 on average) were 58% off, and 86% had the right sign. So rev-vdW-DF2 missed our pass mark (0.2 eV and 25%, with differences under 50% off and 85% right in sign). RPBE met it. Trends between faces are barely tested. No measured case had a halogen, a precursor or a large ligand, or was on Mo or a silicide.", "A random 162 steps were searched again on PET-MAD alone, about three times as hard and from another seed. In rev-vdW-DF2 its top was over 0.1 eV lower (about 14% of a typical barrier) in 24, and that much higher in 11. Only 10 of the lower ones were converged saddles that lead to the products, and those were at most 0.5 eV lower.", "As a test of the program alone, VASP made r²SCAN+rVV10 single points on the same structures for 1099 steps of smaller fragments without spin. Its barriers differed from our DFT code's by a mean 0.004 eV (0.6% of their mean size), and by at most 0.03."], "outcome": "The top is a saddle that was converged on DFT's forces, with a negative curvature along its mode. DFT relaxations from its two sides gave the structures before and after it. Those could stop at 0.05 eV/Å, so either may be a shelf and no true minimum.", "top_above_the_reactants_eV": {"rev-vdW-DF2": 0.05, "r²SCAN+rVV10": 0.09, "optB88-vdW": 0.03, "RPBE": 0.06, "range": "0.06 eV, of values near zero (0.06 eV without RPBE)"}, "reaction_energy_eV": {"rev-vdW-DF2": -0.11, "r²SCAN+rVV10": -0.14, "optB88-vdW": -0.14, "RPBE": -0.16, "range": "0.05 eV, 36% of their mean size (0.03 eV without RPBE)", "signs": "agree"}, "rates": {"about": "By transition-state theory, at kT/h over the highest in free energy of the top and the two sides, with no tunnelling, diffusion or count of equivalent paths. Where two fragments meet, a constant is per site, and is to be multiplied by both coverages. The adsorbate's atoms vibrate harmonically on a rigid slab, with imaginary modes and those under 50 cm⁻¹ raised to that, which understates the entropy of what is loosely bound.", "°C": [200, 300, 400], "forward": {"rev-vdW-DF2_zero_point_change_to_the_top_eV": -0.01, "rev-vdW-DF2_prefactor_over_the_top_at_300_°C_per_s": "3.3e+12", "log10_rate_constant_per_s": {"rev-vdW-DF2": [12.1, 12.2, 12.3], "r²SCAN+rVV10": [11.7, 11.9, 12.0], "optB88-vdW": [12.3, 12.3, 12.4], "RPBE": [12.0, 12.1, 12.2], "range": [0.6, 0.4, 0.4], "range_without_RPBE": [0.6, 0.4, 0.4]}}, "backward": {"rev-vdW-DF2_zero_point_change_to_the_top_eV": 0.0, "rev-vdW-DF2_prefactor_over_the_top_at_300_°C_per_s": "3.0e+12", "log10_rate_constant_per_s": {"rev-vdW-DF2": [10.8, 11.1, 11.3], "r²SCAN+rVV10": [10.1, 10.6, 10.9], "optB88-vdW": [10.7, 11.0, 11.2], "RPBE": [10.2, 10.6, 10.9], "range": [0.7, 0.5, 0.4], "range_without_RPBE": [0.7, 0.5, 0.4]}}}, "in_rev-vdW-DF2": {"apart": {"SiH2Br*": "Si to 1 Si and 2 Ti; H to 1 Ti; Br to 1 Ti", "Br*": "Br to 1 Ti", "SiH2*": "Si to 1 Si and 2 Ti; H to 1 Ti"}, "along_the_path": {"before": {"eV_against_the_top_on_the_structures_mesh": 0.0, "parting_Si1–Br4_Å": 2.54, "bonded": "Si to 1 Si and 2 Ti; H to 1 Ti; Br to 1 Ti"}, "top": {"eV_against_the_top_on_the_structures_mesh": 0.0, "parting_Si1–Br4_Å": 2.74, "bonded": "Si to 1 Si and 2 Ti; H to 1 Ti; Br to 1 Ti"}, "after": {"eV_against_the_top_on_the_structures_mesh": -0.2, "parting_Si1–Br4_Å": 4.24, "bonded": "Si to 1 Si and 2 Ti; H to 1 Ti; Br to 1 Ti"}}, "at_the_top": {"bonds_to_the_slab_Å": {"Si1–Ti(s)": [2.49, 2.73], "Si1–Si(s)": [2.74], "H2–Ti(s)": [2.0], "Br4–Ti(s)": [2.64]}, "own_bonds_Å": {"Si1–H2": 1.59, "Si1–H3": 1.5, "Si1–Br4": 2.74}, "bader_charge_e": -0.71, "bader_charges_e": {"Si1": 1.12, "H2": -0.66, "H3": -0.61, "Br4": -0.57}, "work_function_eV": {"clean": 4.59, "with_it": 4.91}, "d_band_centre_of_the_bonded_atoms_when_clean_eV": 1.03, "largest_move_of_a_slab_atom_Å": 0.24, "wavenumbers_cm-1": "57i 57 74 141 179 277 471 561 635 1138 1622 2098", "structure_Å": "Si1 0.00 0.00 1.43; H2 -1.56 0.28 1.56; H3 0.41 0.50 2.79; Br4 -0.08 -2.60 2.30; Ti(s) 0.94 -0.28 -0.86; Ti(s) -1.90 0.95 -0.28; Si(s) 0.24 2.33 0.02; Ti(s) 0.31 -3.41 -0.19"}}, "run_times": ["a search for a fragment's poses with the learned potential PET-MAD (68 atoms): 142 s on 16 vCPUs (AMD EPYC).", "a search for a step's saddles with the learned potential PET-MAD (68 atoms): 274 s on 16 vCPUs (Intel Xeon).", "rev-vdW-DF2 search for a saddle and its ends in our DFT code, with the learned potential PET-MAD choosing the steps, 2 runs (68 atoms): 691 to 765 s each on 16 vCPUs (Intel Xeon).", "rev-vdW-DF2 relaxation of a slab in our DFT code (64 atoms): 52 s on 16 vCPUs (Intel Xeon).", "rev-vdW-DF2 single point on a slab in our DFT code, with a search for lower electronic states, 3 runs (64 to 68 atoms): 60 to 227 s each on 16 vCPUs (AMD EPYC, Intel Xeon).", "r²SCAN+rVV10 single point on a slab in our DFT code, with a search for lower electronic states, 2 runs (64 to 68 atoms): 248 to 346 s each on 16 vCPUs (Intel Xeon).", "optB88-vdW single point on a slab in our DFT code, with a search for lower electronic states, 2 runs (64 to 68 atoms): 42 to 72 s each on 16 vCPUs (Intel Xeon).", "RPBE single point on a slab in our DFT code, with a search for lower electronic states, 2 runs (64 to 68 atoms): 32 to 68 s each on 16 vCPUs (Intel Xeon).", "searches for saddles and their ends with a learned potential, and not DFT (68 atoms): 19 s on one shared H100.", "rev-vdW-DF2 force constants of an adsorbate by finite differences in our DFT code (68 atoms): 258 s on 16 vCPUs (AMD EPYC)."]}